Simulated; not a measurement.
{"formula": "Ba2Au3Al4Si", "space_group": "P-4m2", "property": "electric field gradients and quadrupole couplings", "method": {"name": "r²SCAN", "program": "dft", "known_error": "These runs use's own PAW data, which differ from the ground state's."}, "notes": ["The gradients are for atoms at rest. Vzz is the tensor's principal value of largest size. A coupling is the size of eQVzz/h, for the isotope's tabulated quadrupole moment Q (Stone, IAEA, INDC(NDS)-0833, 2021). A site's number counts its element's sites in the structure's order.", "Spin–orbit coupling is left out, which can move the gradients at and beside Au. In our tests it moved some heavy elements' by next to nothing, and Bi's in Bi₂Se₃ by over half."], "caution": "Some of these results are doubtful; see the notes after them.", "values": {"sites": {"Ba": {"Vzz_1e21_V_per_m2": -4.14, "asymmetry": 1.0, "isotope": "137Ba", "quadrupole_coupling_size_MHz": 23.6, "highest_NQR_line_MHz": 13.6}, "Au1": {"Vzz_1e21_V_per_m2": -9.05, "asymmetry": 0.0, "Vzz_axis": "along c", "isotope": "197Au", "quadrupole_coupling_size_MHz": 120, "highest_NQR_line_MHz": 59.9}, "Au2": {"Vzz_1e21_V_per_m2": -2.52, "asymmetry": 0.55, "Vzz_axis": "along c (towards a neighbouring Al)", "isotope": "197Au", "quadrupole_coupling_size_MHz": 33.3, "highest_NQR_line_MHz": 17.5}, "Al1": {"Vzz_1e21_V_per_m2": -0.54, "asymmetry": 0.0, "isotope": "27Al", "quadrupole_coupling_size_MHz": 1.91, "highest_NQR_line_MHz": 0.572}, "Al2": {"Vzz_1e21_V_per_m2": 0.02}, "Al3": {"Vzz_1e21_V_per_m2": 0.46, "asymmetry": 0.3, "isotope": "27Al", "quadrupole_coupling_size_MHz": 1.61, "highest_NQR_line_MHz": 0.476}, "Si": {"Vzz_1e21_V_per_m2": -4.69, "asymmetry": 0.0}}}, "structure": {"cell": {"a": 4.574, "c": 10.7}, "sites": [["Ba", "2g", 0, 0.5, 0.2463], ["Au", "1a", 0, 0, 0], ["Au", "2g", 0, 0.5, 0.6246], ["Al", "1c", 0.5, 0.5, 0.5], ["Al", "1d", 0, 0, 0.5], ["Al", "2g", 0, 0.5, 0.8739], ["Si", "1b", 0.5, 0.5, 0]], "relaxed_in": "r²SCAN", "starting_structure": "a calculated one from the Alexandria database"}, "ground_state": {"method": "r²SCAN", "program": "dft", "energy_above_hull_meV_per_atom": 59, "magnetic_order": "none"}, "notes_on_the_results": {"notes": ["At Au2, a coarser mesh of k-points changes the gradient by 9%.", "By Löwdin's projections in the DFT code, Au1's d orbitals hold 9.60 electrons, and dxy + dx²−y² − (dxz + dyz)/2 − dz² is 0.00, with z along the axis of Vzz; Au2's d orbitals hold 9.56 electrons, and dxy + dx²−y² − (dxz + dyz)/2 − dz² is −0.01, with z along the axis of Vzz. These counts move charge from anions to cations, so they compare only between sites with like neighbours, and to about 0.03 electron. A positive imbalance makes Vzz more positive, but uneven p orbitals, which aren't counted, often outweigh it.", "The gradient at Au1 and Au2 is less sure than the known error says. Those of linear gold(I) were 11 to 38% too small, and those of square-planar gold(III) up to 1.9 mm/s off, most of all where the measured one is near zero.", "At Ba, Al1, Al2, Al3 and Si, a coarser mesh of k-points may change the gradient by up to a quarter, or by 0.04 × 10²¹ V/m² where it is small.", "At Al2 the asymmetry comes out as 0.00, and 27Al's coupling and highest NQR line as 0.078 and 0.023 MHz. Only Vzz is given as a value, and it shows only that the gradient is near zero, since in a metal so small a one may be mostly the k-mesh's noise.", "Where the asymmetry is near 1, Vzz's sign and axis say little."]}, "run_times": {"this_property": ["r²SCAN single point with electric field gradients (10 atoms, 1,800 k-points): 64 s on 4 vCPUs (AMD EPYC).", "r²SCAN single point with electric field gradients on a coarser k-mesh as a check (10 atoms, 784 k-points): 58 s on 4 vCPUs (Intel Xeon).", "r²SCAN single point (10 atoms, 384 k-points): 32 s on 4 vCPUs (AMD EPYC).", "Together these used 10 vCPU-minutes."]}}